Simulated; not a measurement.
{"formula": "CoWO3F2", "space_group": "Cmcm", "property": "magnetic ordering temperature, exchange couplings and magnons", "method": {"name": "r²SCAN+U (U = 2.3 eV on Co and 3 eV on W) fit to collinear orders' energies, with a classical Monte Carlo", "program": "The DFT code and UppASD 6.0.2", "known_error": "On oxides and fluorides with a U it was mostly too low, and came within a quarter of the measured ordering temperature for 7 of 9 in our first test but only 1 of 11 in a second, where it gave 0.1 to 2 times the measured one, and it was far too high for a ferromagnetic iodide."}, "notes": ["These values belong to the calculated collinear order, which may well not be the real one, and another order would have others.", "The couplings are from the energies of collinear orders, with the relaxed crystal held. 14 runs were made, in cells of up to 28 atoms. The k-meshes have 30 to 60 points.", "The model leaves out anisotropy, which can hold a collinear order against a small gain.", "The Curie–Weiss temperature is much rougher than an ordering temperature, and can have the wrong sign where couplings compete.", "A coupling's neighbours are the number of such pairs that an atom of its first site has, on average.", "With the same couplings, quantum spins S would have mean-field and Curie–Weiss temperatures (S + 1)/S times as large as these classical ones.", "With a U the couplings and magnons may still be too strong. Classical spins order too low, which can hide that in the temperature.", "The values leave out spin–orbit coupling.", "The remaining notes are on the crystal's structure and ground state.", "In our tests on oxides, the gap in r²SCAN with a U missed measured ones by 0.5 eV on average, and was about as often too wide as too narrow.", "r²SCAN+U can choose the wrong magnetic order, or give one to a crystal that really has none."], "structure": {"cell": {"a": 3.625, "b": 10.15, "c": 9.647}, "sites": [["Co", "4a", 0, 0, 0], ["W", "4c", 0, 0.2707, 0.25], ["O", "4c", 0, 0.8199, 0.25], ["O", "8f", 0, 0.1605, 0.1105], ["F", "8f", 0, 0.4319, 0.1072]], "relaxed_in": "r²SCAN+U (U = 2.3 eV on Co and 3 eV on W)", "starting_structure": "a calculated one from the Open Quantum Materials Database"}, "values": {"neel_temperature_K": null, "mean_field_temperature_K": 18, "curie_weiss_temperature_K": -20, "model_keeps_the_order": false, "magnon_bandwidth_meV": null, "mean_spins_with_what_they_induce_μB": {"Co": 3.0}, "chief_couplings": [{"pair": "Co–Co", "distance_Å": 3.62, "neighbours": 2, "spins": "opposed", "J_meV": -1.31}, {"pair": "Co–Co", "distance_Å": 4.82, "neighbours": 2, "spins": "opposed", "J_meV": -1.08}, {"pair": "Co–Co", "distance_Å": 5.39, "neighbours": 4, "spins": "half opposed", "J_meV": 0.03}, {"pair": "Co–Co", "distance_Å": 6.03, "neighbours": 4, "spins": "parallel", "J_meV": 0.0}, {"pair": "Co–Co", "distance_Å": 7.23, "neighbours": 8, "spins": "half opposed", "J_meV": -0.05}]}, "ground_state": {"method": "r²SCAN+U", "program": "dft", "energy_above_hull_meV_per_atom": 17, "magnetic_order": "antiferromagnetic"}, "notes_on_the_results": {"notes": ["They are fitted to E = −Σ J e·e over pairs of unit vectors, so a positive J favours parallel spins. There are 5 couplings, out to 7.2 Å, which take in those of longer bonds. The model lacks a coupling between spins two steps apart along a row of neighbours, at 7.2 Å, which no order in a merely doubled cell can show. The fit misses the energies by 0.00 meV per spin, where those energies span 4.9 meV per spin.", "All of one atom's couplings add up to: Co +4.76 meV. In such a sum each counts as positive where it favours this order. In the model, parallel spins lie 4.9 meV per spin above this order, with the structure held.", "Cooling periodic samples in UppASD finds nothing that counts as another order, but minimising the model's energy in our own scripts finds a coplanar state, such as a spiral, 0.01 meV per spin below this order. That gain is 0.3% of that state's energy. In that state the Co–Co pairs at 7.23 Å that are parallel in this order have a mean cosine of −0.05, and the Co–Co pairs at 7.23 Å that are opposed in this order have a mean cosine of −0.05.", "In a classical Monte Carlo (UppASD) a sample that wasn't shaped for the lower state orders at 8.7 K, against 18 K in mean field. Since that state isn't the collinear order that was calculated, only the mean-field figure, which is nearly the same for both, is given as a value. In one direction the order has next to no stiffness, so the Monte Carlo's figure depends much on the shape of the sample that was simulated, and isn't given as a value.", "The remaining notes are on the crystal's structure and ground state.", "The crystal's relaxation began in space group P2_1/m with 14 atoms in the primitive cell, and ended within 0.03 Å of the higher symmetry of space group Cmcm."]}, "run_times": {"this_property": ["r²SCAN+U single point, 12 runs (28 atoms, spin-polarised): from 12 s (36 k-points) to 40 s (45 k-points) on 16 vCPUs (AMD EPYC), summing to 4.7 min.", "r²SCAN+U single point, 2 runs (14 atoms, 60 k-points, spin-polarised): 28 to 29 s each on 4 vCPUs (AMD EPYC).", "UppASD, classical Heisenberg Monte Carlo temperature scan with the model's ground state (4 spins and 40 couplings per cell, supercells of some thousands of spins): 20 s on 16 vCPUs (Intel Xeon).", "Together these used 85 vCPU-minutes."]}}